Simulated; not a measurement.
{"formula": "SrPa2PuO8", "space_group": "I-4m2", "property": "refractive index and optical absorption", "method": {"name": "r²SCAN by independent particles, moved to HSE06's gap, without excitons, local fields, phonons or spin–orbit coupling", "program": "dft", "known_error": "We have no test on magnets, and in our tests on 54 other crystals with direct gaps over 1.2 eV, it missed the refractive index measured below the gap by 3% on average."}, "notes": ["Spin–orbit coupling, which is left out, splits a partly filled f shell, and may change the gap and this spectrum markedly.", "The onsets share the error of HSE06's gap. We have no test on such magnets, and in our tests on four magnetic dioxides of actinides HSE06 missed the measured gap by 0.3 eV on average.", "Coordinates of k are in the reciprocal axes of the conventional cell.", "The remaining notes are on the crystal's structure and ground state.", "Few compounds of Pa have been made, so a missing competing phase is likelier than usual.", "A partly filled 5f shell has several states in r²SCAN, and a calculation can end in one that is up to 0.1 eV per atom above the lowest, with another gap and another ranking of the magnetic orders.", "r²SCAN puts the filled 5f levels of plutonium too high and the empty ones too low, so the real gap may be much wider than r²SCAN's, as it was by 1.5 to 2 eV in our tests of three dioxides.", "r²SCAN can choose the wrong magnetic order, or give one to a crystal that really has none."], "caution": "Some of these results are doubtful; see the notes after them.", "structure": {"cell": {"a": 5.46, "c": 10.803}, "sites": [["Sr", "2a", 0, 0, 0], ["Pa", "2b", 0, 0, 0.5], ["Pa", "2c", 0, 0.5, 0.25], ["Pu", "2d", 0, 0.5, 0.75], ["O", "16j", 0.2326, 0.2399, 0.3703]], "relaxed_in": "r²SCAN", "starting_structure": "a calculated one from the Alexandria database"}, "values": {"refractive_index_at_long_wavelengths": 2.19, "electronic_permittivity": 4.78, "refractive_index_at_589_nm": 2.25, "refractive_index_at_589_nm_by_polarisation": {"across c": 2.25, "along c": 2.24}, "birefringence_at_long_wavelengths": 0.009, "birefringence_at_589_nm": 0.012, "abbe_number": 26, "onset_of_direct_absorption_at_1_per_μm_eV": 3.37, "onset_above_band_gap_eV": 0.61, "onset_of_direct_absorption_at_10_per_μm_eV": 4.45, "direct_absorption_at_589_nm_per_μm": 0, "efficiency_of_an_ideal_solar_cell_0.5_μm_thick_by_direct_absorption_percent": 1.7}, "ground_state": {"method": "r²SCAN", "program": "dft", "energy_above_hull_meV_per_atom": 33, "magnetic_order": "ferromagnetic", "kind_of_order_is_decided_in_this_method": false}, "notes_on_the_results": {"notes": ["Every transition is moved up by 1.65 eV, which makes the least direct gap 2.89 eV, as in HSE06. The band gap in HSE06 is 2.77 eV, and without phonons nothing is absorbed between the two.", "The transition across r²SCAN's least direct gap, at the zone-boundary point k = (0.5, 0, 0.5), is forbidden or nearly so: its Kane energy 2|p|²/m is under 0.01 eV. No transition at that point up to 3.0 eV higher has a mean Kane energy of 1 eV.", "Direct absorption that is under 1 per μm, but can still matter in a thick piece, begins at the least direct gap of 2.89 eV.", "Some polarisation reaches 1 per μm at 3.35 eV, and at 4.04 eV all of them do, a spread of 0.69 eV. By axis, it is first reached at 3.39 eV across c and 3.35 eV along c. In between, the strongest absorption falls back to 0.70 per μm, at 3.71 eV.", "Up to 10 eV, the mean ε₂, smoothed by 0.1 eV, has a peak of 6.6 at 6.2 eV.", "Sunlight (AM1.5G) offers 3.4 mA/cm² above the band gap of 2.77 eV, of which a film 500 nm thick on a mirror, with no reflection at its front, absorbs 0.8 by direct transitions. With only the radiative loss of a perfect absorber with that gap, a film's efficiency would be 1.7%. That is as uncertain as the absorption near the edge.", "The shift exceeds the gap that it corrects, so the strength of the absorption near the edge is uncertain. Where that absorption is strong, the index is uncertain too, even at long wavelengths. In a magnet one shift for all transitions is crude, and those within an ion's own shell, which colour many such crystals, are missing. Its magnetic order, with its orbitals, has less symmetry than the given structure, and so adds to any difference between polarisations. Domains, or warmth, would average that part out. With Pa and Pu, spin–orbit coupling could lower the edge by anything from almost nothing to about 1.2 eV, and no value from this spectrum is corrected for that. If p, d or f levels of Pa and Pu form a band edge, spin–orbit coupling mixes them, which can brighten a weak or forbidden transition, though not one that parity forbids, and can shrink the spread between polarisations. r²SCAN misplaces the f levels of Pa and Pu, so the transitions from or to them are unreliable.", "The order of its spins splits polarisations that the given structure makes alike, so the spread of the onsets is unsure, and the birefringence may owe something to that order.", "The remaining notes are on the crystal's structure and ground state.", "The ground state's moments on plutonium are the spins alone, without the orbital moments that spin–orbit coupling brings. The real moments on plutonium, and their order, may be quite different, or they may vanish.", "A distortion to a lower symmetry strains the crystal by up to 0.3%, which is averaged out in the structure that is given."]}, "run_times": {"this_property": ["HSE06 single point with band energies, 2 runs (12 atoms, 50 k-points, bands at 6 k-points, spin-polarised): 5.8 to 11 min each on 16 vCPUs (Intel Xeon).", "PBEsol+U single point, 2 runs (12 atoms, 16 k-points, spin-polarised): 16 to 27 s each on 4 vCPUs (Intel Xeon).", "PBEsol+U search for the lowest filling of the orbitals (12 atoms, 16 k-points, spin-polarised, light settings): 76 s on 4 vCPUs (Intel Xeon).", "r²SCAN single point with independent-particle optics, 2 runs (12 atoms, 240 k-points, spin-polarised): 98 s (1 k-point for the optics, 57 empty bands) and 9.1 min (77 empty bands, k·p interpolation between the k-points) on 16 vCPUs (Intel Xeon).", "Together these used 7.6 vCPU-hours."]}}